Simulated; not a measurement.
{"formula": "TiSi", "space_group": "Pnma", "property": "dilute substitutional solute", "of": {"solute": "Hf"}, "method": {"name": "r²SCAN supercell, relaxed in a fixed cell and corrected for its strain", "program": "dft", "known_error": "In pure non-magnetic metals, plain r²SCAN missed 22 measured heats of solution by 0.13 eV on average and up to 0.5, 32 changes of volume by 0.6 Å³ and up to 3.8, with transition metals' the worst, and 18 bindings with a vacancy by 0.07 eV and up to 0.2, and all three heats at saturation were 0.3 to 0.7 eV too high; no compound was checked."}, "notes": ["One atom of Hf took the place of one of Ti or Si in a supercell of 64 atoms that repeats every 10.0 Å, and the atoms were relaxed in the fixed cell. Each of two unlike sites was calculated.", "No site between the atoms was calculated. Each relaxation kept its starting symmetry, so a lower form with less would have been missed. Zero-point motion and the entropy of vibrations are left out."], "structure": {"cell": {"a": 6.508, "b": 3.631, "c": 4.99}, "sites": [["Ti", "4c", 0.1759, 0.25, 0.1284], ["Si", "4c", 0.044, 0.25, 0.6448]], "relaxed_in": "r²SCAN", "starting_structure": "a calculated one from the Materials Project"}, "values": {"replaces": "Ti", "heat_of_solution_from_its_element_eV": -1.48, "chemical_potential_of_the_replaced_atom_for_that_heat_from_its_element_eV": -1.54, "heat_of_solution_at_saturation_eV": 0.2, "change_of_volume_Å3_per_solute_atom": 4.9}, "ground_state": {"method": "r²SCAN", "program": "dft", "energy_above_hull_meV_per_atom": 0, "magnetic_order": "none"}, "notes_on_the_results": {"notes": ["Its heat of solution on Ti is −1.48 eV, counted from hcp Hf (space group P6_3/mmc), so dissolving it gives off heat. That is for the growth of the host that favours the solute most, with a chemical potential, counted from the element at 0 K, of −1.54 eV for Ti, in equilibrium with solid TiSi₂ from the Materials Project. It would be 3.24 eV on Si, in the growth that favours each. At saturation the heat on Ti is 0.20 eV, with chemical potentials, counted from the elements at 0 K, of −1.69 eV for Hf and −1.54 eV for Ti, in equilibrium with solid TiSi₂ from the Materials Project and solid Hf₂Ti₃Si₄ from Alexandria. The higher that is, the less dissolves.", "Relaxing moves the nearest atoms: 7 Si by 0.05 Å outwards on average. By the cell's stress and the host's bulk modulus, each atom of Hf would swell the crystal by 4.9 Å³, or 33% of a mean atom's volume. No moment was put on the solute."]}, "run_times": {"this_property": ["Choice of a supercell: 2 s on 16 vCPUs (Intel Xeon).", "r²SCAN single point, 3 runs (8 atoms, 1,152 k-points): 18 to 19 s each on 4 vCPUs (AMD EPYC), summing to 55 s.", "r²SCAN single point, 4 runs (64 atoms): from 70 s (3×3×3 k-mesh, spin-polarised) to 5.7 min (144 k-points) on 16 vCPUs, summing to 11 min.", "r²SCAN relaxation in a fixed cell, 4 runs (64 atoms, 3×3×3 k-mesh): from 52 s (4 steps) to 85 s (8 steps) on 16 vCPUs, summing to 4.6 min.", "Together these used 4.2 vCPU-hours.", "Its runs, timed or not, include those on the perfect crystal, but not any shared ones behind its elements' energies and its competing phases."]}}